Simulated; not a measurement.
{"formula": "PdAlCr4S8", "space_group": "I-4m2", "property": "refractive index and optical absorption", "method": {"name": "r²SCAN by independent particles, moved to HSE06's gap, without excitons, local fields, phonons or spin–orbit coupling", "program": "dft", "known_error": "We have no test on magnets, and in our tests on 54 other crystals with direct gaps over 1.2 eV, it missed the refractive index measured below the gap by 3% on average."}, "notes": ["HSE06 can open a false gap in a magnetic chalcogenide, pnictide or intermetallic compound of V, Cr, Fe, Co or Ni that is really a metal, or make a real gap far too wide: in one of our tests three times the measured one.", "The onsets share the error of HSE06's gap. In our tests on 44 magnetic insulators of 3d metals, HSE06 missed the measured gap, mostly an edge of absorption, by 0.7 eV on average, and was usually too wide.", "The remaining notes are on the crystal's structure and ground state.", "r²SCAN can choose the wrong magnetic order, or give one to a crystal that really has none."], "caution": "Some of these results are doubtful; see the notes after them.", "structure": {"cell": {"a": 7.176, "c": 9.675}, "sites": [["Pd", "2a", 0, 0, 0], ["Al", "2c", 0, 0.5, 0.25], ["Cr", "8i", 0.2609, 0, 0.3715], ["S", "8i", 0.2303, 0, 0.6222], ["S", "8i", 0.2793, 0, 0.1245]], "relaxed_in": "r²SCAN", "starting_structure": "a guess, made by putting other elements into another crystal's structure, and relaxing or resizing it with learned potentials"}, "values": {"refractive_index_at_long_wavelengths": 3.06, "electronic_permittivity": 9.38, "refractive_index_at_589_nm": 3.66, "refractive_index_at_589_nm_by_polarisation": {"across c": 3.63, "along c": 3.75}, "birefringence_at_long_wavelengths": 0.149, "birefringence_at_589_nm": 0.118, "abbe_number": null, "onset_of_direct_absorption_at_1_per_μm_eV": 1.4, "onset_above_band_gap_eV": 0.05, "onset_of_direct_absorption_at_10_per_μm_eV": 1.78, "direct_absorption_at_589_nm_per_μm": 5.3, "efficiency_of_an_ideal_solar_cell_0.5_μm_thick_by_direct_absorption_percent": 29.6}, "ground_state": {"method": "r²SCAN", "program": "dft", "energy_above_hull_meV_per_atom": 15, "magnetic_order": "antiferromagnetic"}, "notes_on_the_results": {"notes": ["Every transition is moved up by 0.95 eV, which makes the least direct gap 1.38 eV, as in HSE06. The band gap in HSE06 is 1.35 eV, and without phonons nothing is absorbed between the two.", "The transition across r²SCAN's least direct gap is weak: its Kane energy 2|p|²/m is 0.07 eV, as a mean over polarisations (0.11 across c and 0.00 along c). That is summed over the 2 transitions within about 0.03 eV of the lowest. The first transition at that point whose mean Kane energy is 1 eV or more lies 1.51 eV higher.", "Some polarisation reaches 1 per μm at 1.39 eV, and at 1.48 eV all of them do, a spread of 0.09 eV. By axis, it is first reached at 1.39 eV across c and 1.48 eV along c.", "Up to 8 eV, the mean ε₂, smoothed, has peaks of 2.1 at 1.8 eV, 11 at 2.8 eV, 9.4 at 4.5 eV and 7.3 at 6.2 eV.", "Light of 589 nm lies above the direct gap, so the index there is the real part of a complex one, which we haven't tested and which can change fast with the wavelength. The mean index rises by 0.9536 from 656 to 486 nm, for an Abbe number of 2.8, which doesn't count, since the crystal absorbs at or near those wavelengths.", "Sunlight (AM1.5G) offers 34.5 mA/cm² above the band gap of 1.35 eV, of which a film 500 nm thick on a mirror, with no reflection at its front, absorbs 30.4. With only the radiative loss of a perfect absorber with that gap, a film's efficiency would be 29.6%. That is as uncertain as the absorption near the edge.", "The shift exceeds the gap that it corrects, so the strength of the absorption near the edge is uncertain. Where that absorption is strong, the index is uncertain too, even at long wavelengths. In a magnet one shift for all transitions is crude, and those within an ion's own shell, which colour many such crystals, are missing.", "The remaining notes are on the crystal's structure and ground state.", "The crystal's relaxation began in space group F-43m with 14 atoms in the primitive cell, and didn't keep that symmetry.", "Against the structure on which the magnetic orders were first compared, the lowest one's relaxation strains the crystal by up to 3.4% and shifts atoms by up to 0.13 Å.", "Without a U, the gap in r²SCAN of a compound with moments on an open d shell can be several times too narrow."]}, "run_times": {"this_property": ["HSE06 single point with band energies (28 atoms, 3×3×3 k-mesh, bands at 6 k-points, spin-polarised): 76 s on 32 vCPUs (AMD EPYC).", "r²SCAN single point with independent-particle optics, 2 runs (28 atoms, 72 k-points, spin-polarised): 54 s (1 k-point for the optics, 84 empty bands) and 30 min (149 empty bands) on 16 vCPUs (AMD EPYC).", "Together these used 8.9 vCPU-hours."]}}